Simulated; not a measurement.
{"formula": "FeTh2S5", "space_group": "C2/c", "property": "band gap and magnetic moments under pressure", "method": {"name": "r²SCAN, from cells of slightly less and more volume with the shape and atoms relaxed, at 0 K", "program": "dft", "known_error": "In our tests of r²SCAN on nine mostly stiff crystals without moments, the gap's dE/d ln V was on average 1.0 eV from the measured one and its dE/dP 7 meV per GPa, though a soft crystal's error per GPa can be many times that, and those tests say nothing of a magnet's slopes."}, "notes": ["The slopes leave out spin–orbit coupling, which can change them.", "The remaining notes are on the crystal's structure and ground state.", "r²SCAN can choose the wrong magnetic order, or give one to a crystal that really has none."], "caution": "Some of these results are doubtful; see the notes after them.", "values": {"gap_slope_with_pressure_meV_per_GPa": -4.5, "gap_slope_with_log_volume_eV": 0.4, "least_direct_gap_slope_with_log_volume_eV": 0.34, "log_moment_slope_with_log_volume": 0.12, "hydrostatic_bulk_modulus_GPa": 87.5}, "structure": {"cell": {"a": 15.027, "b": 6.45, "c": 7.192, "beta": 97.11}, "sites": [["Fe", "4c", 0.25, 0.25, 0], ["Th", "8f", 0.1066, 0.2221, 0.5776], ["S", "4e", 0, 0.0734, 0.25], ["S", "8f", 0.0914, 0.3729, 0.9331], ["S", "8f", 0.2211, 0.0733, 0.3103]], "relaxed_in": "r²SCAN", "starting_structure": "a calculated one from the Materials Project"}, "ground_state": {"method": "r²SCAN", "program": "dft", "energy_above_hull_meV_per_atom": 20, "band_gap_eV": 0.94, "band_gap_with_spin_orbit_eV": 0.93, "magnetic_order": "antiferromagnetic"}, "notes_on_the_results": {"notes": ["With 2% less and more volume (steps of 0.02 in ln V), and the shape and atoms relaxed, in the same magnetic order, the pressure changes by +1.82 and −1.68 GPa, which is a bulk modulus of 87.5 GPa. Each 1% of volume changes a by 0.31%, b by 0.52% and c by 0.18%, and the angles too.", "The r²SCAN gap changes by −8 meV when squeezed and by +8 meV when stretched, so dE/d ln V is 0.40 eV and dE/dP is −4.5 meV per GPa.", "The least direct gap changes by −7 meV when squeezed and by +7 meV when stretched, so its dE/d ln V is 0.34 eV and its dE/dP is −3.9 meV per GPa.", "The integral of the spin density's size, which is 0.49 μB per atom, changes by −0.25% when squeezed and by +0.23% when stretched, so d ln m/d ln V is 0.12.", "A slope of under 1 eV in the volume is within the method's error, so even its sign is unsure.", "The remaining notes are on the crystal's structure and ground state.", "Without a U, the gap in r²SCAN of a compound with moments on an open d shell can be several times too narrow."]}, "run_times": {"this_property": ["r²SCAN relaxation in a fixed cell, 9 runs (16 atoms, 120 k-points, spin-polarised): from 45 s (3 steps) to 95 s (4 steps) on 16 vCPUs, summing to 11 min.", "r²SCAN single point with band energies, 3 runs (16 atoms, 120 k-points, spin-polarised): from 42 s (bands at 75 k-points) to 47 s (bands at 74 k-points) on 16 vCPUs (AMD EPYC), summing to 2.2 min.", "Together these used 3.5 vCPU-hours."]}}